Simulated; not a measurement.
{"case": "Al in place of Si at the interface of Er₃Si₅(0001) on Si(111)", "method": "The results below are calculated by density functional theory, and not measured. Each follows the name of its functional. The learned potential PET-MAD relaxed 222 starting structures. From its lowest, undistorted sites and displacements of the best, r²SCAN in our DFT code (PAW, 500 eV, Gaussian smearing of 0.1 eV) relaxed 30 to 0.02 eV/Å on a shifted 3×2 k-mesh, and gave the listed sites' values on 6×4. The slab has a dipole correction. Its two ends are held, at the distance that PET-MAD's relaxation or else the clean cell gave, unless r²SCAN's stress across it was over 0.3 GPa and so reset that. HSE06, also in our DFT code, ran on the whole cell at r²SCAN's structures. Its value is its difference from r²SCAN on 2×1, added to r²SCAN's. Band edges are the bulk crystal's in the same functional, placed in the cell by the potential at its atoms. For the lower density, only each region's lowest site, and any undistorted rival of a distorted one, were relaxed again by r²SCAN in a wider cell, with spin where they had it and values on 3×3. The meshes leave a change of under about 0.03 eV between the densities unresolved. Er is trivalent, with its 4f shell in the core, and PET-MAD was given Y in its place. A site has spin only where a moment is given. Nothing has spin–orbit coupling.", "check_against_measurements": "This method failed its check against measurements: r²SCAN missed 14 segregation and partition energies at silicides and germanides by 0.46 eV (root mean square), against 0.28 eV for guessing zero, though nearly all of those rest on one study each and about half weren't at equilibrium. Its shifts at the lowest site missed 22 measured changes in the effective barrier, mostly at unknown densities of dopant, by 0.26 eV, against 0.29 eV for guessing no change, and had the right sign for only 11 of the 15 that were 0.1 eV or more. No measurement tested the segregation energy from the semiconductor's interior, which site is lowest, the barriers themselves, or any value in HSE06 or at the lower density.", "numerical_checks": "In 24 cases at contacts, r²SCAN single points in VASP came within 0.08 eV of our DFT code's for one segregation energy each and any shift, and a finer k-mesh moved those by up to 0.04 eV. A longer search found no lower site for that energy but for a form of Se in Si that only a dense sheet can take. A slab thinner by a fifth moved four dopants' energies at one contact by up to 0.07 eV from the semiconductor's interior and 0.13 eV from the metal's.", "limits": "This is one ordered interface at 0 K, with one dopant atom in each cell. It has no steps, dislocations, vacancies, clusters or second phases, which can dominate a real sample, and nothing tests whether so much of the dopant would dissolve.", "interface": "Calculated figures here are r²SCAN's, unless another method is named. Er₃Si₅ (AlB₂ type with ordered vacancies, space group P-62m, with a = 6.52 and c = 4.12 Å before straining) is laid with its (0001) face on Si(111), and its [−1 0 1 0] direction along the semiconductor's [1 0 −1]. The semiconductor has r²SCAN's own lattice, and the contact is strained to fit it, by +2.2% both along that direction and across it. This orientation was picked because it fits a small cell, and needn't be the one in which a real film grows. The Si ends in a plane of 6 Si. The next plane has 6 Er, and the one over it 10 Si. The bonds from the semiconductor to the contact, up to 1.2 times the sum of the covalent radii, are 24 Si–Er of 2.98 to 3.06 Å. The slab has 29 Å of the semiconductor under 14 Å of the contact. The contact's far face is held on the strained crystal's sites, and is bare. Hydrogen closes every bond of the semiconductor's far face. The learned potential PET-MAD searched over where each crystal ends and how the two lie, with single atoms of Er and Si added or removed, and r²SCAN relaxed 4 of its lowest structures. The lowest of those was taken. Short anneals with that potential then found no lower arrangement of the same atoms. Er has its 4f shell in the core, and in that search the learned potential treated it as yttrium. The search may have missed a lower structure, and kept only abrupt ones, so any mixing or further reaction of the two crystals is left out. The structure wasn't compared with a measured one.", "definitions": "The segregation energy is that of the cell with Al on the lowest site found at the interface, less that with it on the lowest found in one side's interior, both in place of Si. It is negative where the dopant prefers the interface, which reaches from about 4.5 Å under the boundary to 4.0 Å over it. The boundary is the height at which Si, below, meets Er₃Si₅. The energies in sites count from that lowest site at the interface. Every cell is neutral and has one dopant, so in an interior too the dopants form a sheet. Its carriers can pass to the other side, 1 to 2 nm away, so that reference isn't a bulk crystal's at a set Fermi level. The shift is the doped cell's barrier for electrons less the clean cell's, from the electrostatic potential at the deep atoms of each side, so that it includes any band bending in the first 1 to 2 nm. The barrier for holes changes by as much the other way. A barrier lies between the Fermi level and a band edge of bulk Si, and is negative where the Fermi level is in that band. Al was also tried in place of Er or as an interstitial, with DFT only where the potential put that near the lowest. Sites that replace different atoms are compared at the chemical potentials that the crystals Si and Er₃Si₅ set.", "warnings": ["HSE06 had a coarse k-mesh here, on which other contacts' shifts were up to about 0.1 eV off.", "Some of these results are doubtful; see the notes after them."], "dopant_density_in_1e14_per_cm2": 1.3, "segregation_energy_eV": {"from the interior of Si": {"r2SCAN": -0.94, "HSE06": -1.1}, "from the interior of Er₃Si₅": {"r2SCAN": 0.05, "HSE06": 0.1}}, "electron_barrier_shift_eV": {"r2SCAN": 0.23, "HSE06": 0.27}, "lowest_site_at_the_interface": {"relaxed_in": "r2SCAN", "place": "the second atomic layer of Si", "sort": "in place of Si", "height_over_the_boundary_A": -2.0, "neighbours": "4 Si at 2.40 to 2.50 Å and 1 Er at 2.98 Å", "replaces_atom": 105}, "partition_energy_eV": {"inside Er₃Si₅ less inside Si": {"r2SCAN": -0.99, "HSE06": -1.2}}, "barriers_eV": {"r2SCAN": {"clean": {"for electrons": 0.1, "for holes": 0.68}, "doped": {"for electrons": 0.33, "for holes": 0.45}}, "HSE06": {"clean": {"for electrons": 0.18, "for holes": 0.97}, "doped": {"for electrons": 0.45, "for holes": 0.7}}}, "at_a_lower_density_in_r2SCAN": {"dopant_density_in_1e14_per_cm2": 0.65, "segregation_energy_eV": {"from the interior of Si": -0.84, "from the interior of Er₃Si₅": 0.03}, "electron_barrier_shift_eV": 0.11, "neighbours_at_the_interface": "4 Si at 2.40 to 2.50 Å and 1 Er at 2.98 Å"}, "sites": [{"relaxed_in": "r2SCAN", "place": "the interior of Si", "sort": "in place of Si", "height_over_the_boundary_A": -14.5, "neighbours": "4 Si at 2.42 to 2.43 Å", "replaces_atom": 52, "counts_as_the_interface": false, "energy_eV": {"r2SCAN": 0.94, "HSE06": 1.1}, "raises_the_upper_ends_levels_against_the_lowers_by_eV": {"r2SCAN": -0.74}}, {"relaxed_in": "r2SCAN", "place": "the sixth atomic layer of Si", "sort": "in place of Si", "height_over_the_boundary_A": -8.2, "neighbours": "4 Si at 2.41 to 2.43 Å", "replaces_atom": 56, "counts_as_the_interface": false, "energy_eV": {"r2SCAN": 0.76}, "raises_the_upper_ends_levels_against_the_lowers_by_eV": {"r2SCAN": -0.68}}, {"relaxed_in": "r2SCAN", "place": "the third atomic layer of Si", "sort": "in place of Si", "height_over_the_boundary_A": -4.3, "neighbours": "4 Si at 2.41 to 2.43 Å", "replaces_atom": 104, "counts_as_the_interface": true, "energy_eV": {"r2SCAN": 0.45, "HSE06": 0.46}, "electron_barrier_shift_eV": {"r2SCAN": 0.53, "HSE06": 0.59}}, {"relaxed_in": "r2SCAN", "place": "the second atomic layer of Si", "sort": "in place of Si", "height_over_the_boundary_A": -2.0, "neighbours": "4 Si at 2.40 to 2.50 Å and 1 Er at 2.98 Å", "replaces_atom": 105, "counts_as_the_interface": true, "energy_eV": {"r2SCAN": 0.0, "HSE06": 0.0}, "electron_barrier_shift_eV": {"r2SCAN": 0.23, "HSE06": 0.27}}, {"relaxed_in": "r2SCAN", "place": "the first atomic layer of Si", "sort": "in place of Si", "height_over_the_boundary_A": -1.1, "neighbours": "3 Si at 2.46 to 2.47 Å and 3 Er at 3.03 to 3.09 Å", "replaces_atom": 106, "counts_as_the_interface": true, "energy_eV": {"r2SCAN": 0.43}, "electron_barrier_shift_eV": {"r2SCAN": 0.15}}, {"relaxed_in": "r2SCAN", "place": "the second atomic layer of Er₃Si₅", "sort": "in place of Si", "height_over_the_boundary_A": 3.0, "neighbours": "4 Si at 2.50 to 3.12 Å and 6 Er at 2.94 to 3.46 Å", "replaces_atom": 132, "moved_off_that_site_A": 1.3, "counts_as_the_interface": true, "energy_eV": {"r2SCAN": 0.15}, "electron_barrier_shift_eV": {"r2SCAN": -0.04}}, {"relaxed_in": "r2SCAN", "place": "the second atomic layer of Er₃Si₅", "sort": "in place of Si", "height_over_the_boundary_A": 3.0, "neighbours": "4 Si at 2.58 to 2.84 Å and 6 Er at 2.94 to 3.51 Å", "replaces_atom": 130, "moved_off_that_site_A": 0.4, "counts_as_the_interface": true, "energy_eV": {"r2SCAN": 0.11, "HSE06": 0.09}, "electron_barrier_shift_eV": {"r2SCAN": -0.01, "HSE06": -0.02}}, {"relaxed_in": "r2SCAN", "place": "the second atomic layer of Er₃Si₅", "sort": "in place of Si", "height_over_the_boundary_A": 3.0, "neighbours": "4 Si at 2.56 to 2.94 Å and 6 Er at 2.94 to 3.50 Å", "replaces_atom": 132, "counts_as_the_interface": true, "energy_eV": {"r2SCAN": 0.13}, "electron_barrier_shift_eV": {"r2SCAN": -0.01}}, {"relaxed_in": "r2SCAN", "place": "the interior of Er₃Si₅", "sort": "in place of Si", "height_over_the_boundary_A": 7.1, "neighbours": "4 Si at 2.53 to 2.92 Å and 6 Er at 2.99 to 3.38 Å", "replaces_atom": 149, "counts_as_the_interface": false, "energy_eV": {"r2SCAN": -0.05, "HSE06": -0.1}}, {"relaxed_in": "r2SCAN", "place": "the interior of Er₃Si₅", "sort": "in place of Si", "height_over_the_boundary_A": 7.1, "neighbours": "4 Si at 2.53 to 3.02 Å and 6 Er at 2.98 to 3.36 Å", "replaces_atom": 151, "counts_as_the_interface": false, "energy_eV": {"r2SCAN": 0.0}}], "change_in_an_electrons_potential_energy": {"about": "In r²SCAN, with the dopant on that lowest site: the median over the other atoms in slices of 4 Å, against the deep atoms of Si.", "height_over_the_boundary_A": [-30, -27, -23, -18, -14, -10, -6, -1, 2, 6, 10, 14], "eV": [0.0, 0.0, 0.0, 0.0, 0.0, 0.01, -0.01, -0.03, -0.23, -0.24, -0.23, -0.23]}, "structures": {"about": "Cartesian positions in Å, both relaxed in r²SCAN. The doped one has the lowest site at the interface, and began from PET-MAD's relaxed structure. Atoms count from 1.", "cell": [[0.0, 6.6678, 0.0], [-11.5489, 0.0, 0.0], [0.0, 0.0, 59.832]], "boundary_z": 38.17, "held_atoms": [1, 2, 8, 9, 15, 16, 22, 23, 29, 30, 36, 37, 43, 44, 45, 46, 47, 48, 162, 163, 164, 165, 166, 167, 168, 169, 183, 184, 185, 186, 187, 188, 189, 190], "clean": ["Si -1.924 3.334 7.995", "Si 0.001 4.446 8.755", "Si 0.000 4.446 11.109", "Si -9.624 5.557 11.896", "Si -9.624 5.557 14.252", "Si -7.699 0.000 15.038", "Si -7.699 0.000 17.395", "Si -3.849 0.000 7.995", "Si -1.924 1.112 8.755", "Si -1.924 1.112 11.109", "Si 0.000 2.223 11.896", "Si 0.000 2.223 14.252", "Si -9.624 3.334 15.038", "Si -9.624 3.333 17.395", "Si -9.623 3.334 7.995", "Si -7.699 4.446 8.755", "Si -7.699 4.446 11.109", "Si -5.774 5.557 11.896", "Si -5.774 5.557 14.252", "Si -3.849 0.000 15.038", "Si -3.849 0.000 17.395", "Si 0.001 0.000 7.995", "Si -9.623 1.112 8.755", "Si -9.624 1.112 11.109", "Si -7.699 2.223 11.896", "Si -7.699 2.223 14.252", "Si -5.774 3.334 15.038", "Si -5.774 3.333 17.395", "Si -5.774 3.334 7.995", "Si -3.849 4.446 8.755", "Si -3.849 4.446 11.109", "Si -1.924 5.557 11.896", "Si -1.924 5.557 14.252", "Si 0.000 0.000 15.038", "Si 0.000 0.000 17.395", "Si -7.699 0.000 7.995", "Si -5.774 1.112 8.755", "Si -5.774 1.112 11.109", "Si -3.849 2.223 11.896", "Si -3.849 2.223 14.252", "Si -1.925 3.334 15.038", "Si -1.925 3.333 17.395", "H -1.925 3.335 6.500", "H -3.849 0.000 6.500", "H -9.623 3.334 6.500", "H 0.000 0.001 6.500", "H -5.774 3.334 6.500", "H -7.699 0.000 6.500", "Si -5.774 1.110 18.181", "Si -5.774 1.111 20.538", "Si -3.850 2.221 21.324", "Si -3.850 2.221 23.681", "Si -1.925 3.332 24.467", "Si -1.925 3.333 26.825", "Si 0.000 4.443 27.610", "Si 0.000 4.443 29.968", "Si -9.625 5.554 30.754", "Si -7.699 4.444 18.181", "Si -7.699 4.444 20.538", "Si -5.774 5.555 21.324", "Si -5.775 5.555 23.681", "Si -3.850 -0.002 24.467", "Si -3.850 -0.002 26.825", "Si -1.925 1.110 27.611", "Si -1.925 1.110 29.968", "Si 0.000 2.220 30.754", "Si -1.925 1.111 18.181", "Si -1.925 1.111 20.538", "Si 0.000 2.221 21.324", "Si 0.000 2.221 23.682", "Si -9.624 3.332 24.467", "Si -9.624 3.332 26.825", "Si -7.700 4.444 27.610", "Si -7.700 4.444 29.968", "Si -5.775 5.554 30.754", "Si -3.850 4.444 18.181", "Si -3.850 4.444 20.538", "Si -1.925 5.555 21.324", "Si -1.925 5.555 23.681", "Si 0.000 -0.002 24.467", "Si 0.000 -0.002 26.825", "Si -9.624 1.109 27.611", "Si -9.624 1.109 29.968", "Si -7.700 2.221 30.752", "Si -9.624 1.110 18.181", "Si -9.624 1.111 20.538", "Si -7.699 2.221 21.324", "Si -7.699 2.221 23.681", "Si -5.775 3.332 24.467", "Si -5.775 3.332 26.825", "Si -3.850 4.443 27.610", "Si -3.850 4.443 29.968", "Si -1.925 5.554 30.752", "Si 0.000 4.444 18.181", "Si 0.000 4.444 20.538", "Si -9.624 5.555 21.324", "Si -9.624 5.555 23.682", "Si -7.699 -0.001 24.467", "Si -7.699 -0.001 26.825", "Si -5.775 1.109 27.611", "Si -5.775 1.109 29.968", "Si -3.850 2.220 30.754", "Si -9.625 5.554 33.113", "Si -7.700 -0.002 33.888", "Si -7.700 0.003 36.228", "Si -5.781 1.114 37.136", "Si 0.000 2.220 33.113", "Si -9.624 3.330 33.888", "Si -9.623 3.334 36.231", "Si -7.700 4.441 37.131", "Si -5.775 5.554 33.113", "Si -3.849 6.664 33.888", "Si -3.849 6.668 36.231", "Si -1.926 1.107 37.131", "Si -7.700 2.220 33.110", "Si -5.776 3.330 33.888", "Si -5.777 3.334 36.231", "Si -3.844 4.448 37.136", "Si -1.925 5.554 33.110", "Si -0.002 6.664 33.888", "Si -0.002 6.668 36.231", "Si -9.619 1.114 37.136", "Si -3.850 2.220 33.113", "Si -1.925 3.332 33.888", "Si -1.926 3.336 36.228", "Si -0.007 4.448 37.136", "Er -11.511 0.023 39.209", "Er -3.890 0.024 39.209", "Er -1.926 3.289 39.208", "Si -9.347 1.273 41.216", "Si -6.054 1.273 41.216", "Si -1.926 0.789 41.214", "Si -3.851 2.220 41.129", "Si -0.001 2.220 41.129", "Er -11.434 0.065 43.206", "Er -3.966 0.065 43.206", "Er -1.926 3.200 43.209", "Er -5.736 3.358 39.209", "Er -9.664 3.357 39.209", "Er -7.700 6.623 39.208", "Si -3.572 4.607 41.216", "Si -0.280 4.607 41.216", "Si -7.700 4.123 41.214", "Si -9.625 5.554 41.129", "Si -5.775 5.554 41.129", "Er -5.660 3.399 43.206", "Er -9.741 3.399 43.206", "Er -7.700 6.534 43.209", "Si -9.352 1.268 45.236", "Si -6.048 1.268 45.236", "Si -1.926 0.802 45.242", "Si -3.853 2.220 45.224", "Si 0.001 2.220 45.224", "Er -11.441 0.059 47.251", "Er -3.960 0.059 47.251", "Er -1.926 3.209 47.247", "Si -9.345 1.273 49.281", "Si -6.056 1.273 49.281", "Si -1.926 0.784 49.284", "Si -3.853 2.217 49.299", "Si 0.000 2.217 49.299", "Er -11.448 0.056 51.309", "Er -3.954 0.056 51.309", "Er -1.926 3.212 51.309", "Si -9.344 1.270 53.332", "Si -6.057 1.270 53.332", "Si -1.926 0.783 53.332", "Si -3.851 2.219 53.332", "Si -0.002 2.219 53.332", "Si -3.578 4.602 45.236", "Si -0.274 4.602 45.236", "Si -7.701 4.136 45.242", "Si -9.627 5.554 45.224", "Si -5.773 5.553 45.224", "Er -5.667 3.393 47.251", "Er -9.734 3.393 47.251", "Er -7.701 6.543 47.247", "Si -3.571 4.607 49.281", "Si -0.282 4.607 49.281", "Si -7.701 4.118 49.284", "Si -9.627 5.551 49.299", "Si -5.774 5.551 49.299", "Er -5.673 3.390 51.309", "Er -9.728 3.390 51.309", "Er -7.701 6.546 51.309", "Si -3.570 4.604 53.332", "Si -0.283 4.604 53.332", "Si -7.701 4.117 53.332", "Si -9.626 5.553 53.332", "Si -5.776 5.553 53.332"], "doped": ["Si -1.924 3.334 7.938", "Si 0.001 4.446 8.698", "Si 0.002 4.447 11.054", "Si -9.622 5.558 11.842", "Si -9.622 5.558 14.199", "Si -7.697 0.002 14.986", "Si -7.696 0.002 17.344", "Si -3.849 0.000 7.938", "Si -1.924 1.112 8.698", "Si -1.923 1.113 11.054", "Si 0.002 2.224 11.842", "Si 0.002 2.225 14.200", "Si -9.622 3.336 14.987", "Si -9.621 3.336 17.346", "Si -9.623 3.334 7.938", "Si -7.699 4.446 8.698", "Si -7.698 4.447 11.054", "Si -5.773 5.558 11.842", "Si -5.772 5.558 14.199", "Si -3.847 0.002 14.987", "Si -3.847 0.002 17.345", "Si 0.001 0.000 7.938", "Si -9.623 1.112 8.698", "Si -9.622 1.113 11.054", "Si -7.698 2.224 11.842", "Si -7.697 2.225 14.200", "Si -5.772 3.336 14.987", "Si -5.771 3.336 17.346", "Si -5.774 3.334 7.938", "Si -3.849 4.446 8.698", "Si -3.848 4.447 11.054", "Si -1.923 5.558 11.842", "Si -1.922 5.558 14.199", "Si 0.003 0.002 14.987", "Si 0.003 0.002 17.345", "Si -7.699 0.000 7.938", "Si -5.774 1.112 8.698", "Si -5.773 1.113 11.054", "Si -3.848 2.224 11.842", "Si -3.847 2.225 14.200", "Si -1.922 3.336 14.987", "Si -1.922 3.336 17.346", "H -1.924 3.335 6.443", "H -3.849 0.000 6.443", "H -9.623 3.334 6.443", "H 0.000 0.001 6.443", "H -5.774 3.334 6.444", "H -7.699 0.000 6.443", "Si -5.772 1.113 18.132", "Si -5.771 1.113 20.490", "Si -3.847 2.224 21.276", "Si -3.847 2.223 23.634", "Si -1.921 3.333 24.418", "Si -1.921 3.330 26.774", "Si -0.001 4.443 27.563", "Si -0.003 4.441 29.920", "Si -9.632 5.548 30.702", "Si -7.696 4.447 18.133", "Si -7.696 4.448 20.491", "Si -5.771 5.558 21.279", "Si -5.770 5.559 23.638", "Si -3.845 0.002 24.426", "Si -3.845 0.001 26.786", "Si -1.921 1.112 27.576", "Si -1.921 1.112 29.938", "Si 0.005 2.224 30.724", "Si -1.922 1.113 18.132", "Si -1.921 1.113 20.490", "Si 0.004 2.224 21.276", "Si 0.005 2.223 23.634", "Si -9.621 3.335 24.423", "Si -9.621 3.335 26.782", "Si -7.695 4.452 27.561", "Si -7.695 4.455 29.915", "Si -5.758 5.549 30.703", "Si -3.846 4.447 18.133", "Si -3.846 4.447 20.491", "Si -1.921 5.558 21.279", "Si -1.921 5.558 23.638", "Si 0.003 0.002 24.426", "Si 0.003 0.002 26.785", "Si -9.621 1.114 27.573", "Si -9.620 1.112 29.934", "Si -7.695 2.239 30.704", "Si -9.621 1.113 18.132", "Si -9.620 1.113 20.490", "Si -7.696 2.225 21.277", "Si -7.695 2.226 23.635", "Si -5.770 3.335 24.423", "Si -5.769 3.335 26.782", "Si -3.840 4.443 27.564", "Si -3.838 4.441 29.921", "Si -1.920 5.556 30.721", "Si 0.003 4.447 18.133", "Si 0.004 4.447 20.491", "Si -9.621 5.558 21.279", "Si -9.620 5.559 23.638", "Si -7.695 0.005 24.423", "Si -7.695 0.007 26.781", "Si -5.769 1.114 27.573", "Si -5.770 1.112 29.934", "Si -3.846 2.223 30.725", "Si -9.622 5.549 33.056", "Si -7.696 -0.004 33.780", "Al -7.696 0.003 36.177", "Si -5.715 1.132 37.172", "Si 0.010 2.224 33.090", "Si -9.611 3.333 33.869", "Si -9.619 3.317 36.229", "Si -7.695 4.379 37.173", "Si -5.770 5.548 33.057", "Si -3.854 6.664 33.860", "Si -3.840 6.682 36.213", "Si -1.920 1.110 37.098", "Si -7.696 2.223 33.057", "Si -5.780 3.332 33.869", "Si -5.772 3.317 36.229", "Si -3.842 4.462 37.111", "Si -1.921 5.560 33.086", "Si 0.012 6.664 33.859", "Si -0.001 6.681 36.213", "Si -9.675 1.132 37.171", "Si -3.852 2.224 33.091", "Si -1.921 3.334 33.860", "Si -1.921 3.346 36.209", "Si 0.001 4.461 37.111", "Er -11.509 0.045 39.194", "Er -3.882 0.045 39.194", "Er -1.921 3.267 39.196", "Si -9.348 1.274 41.208", "Si -6.044 1.273 41.207", "Si -1.922 0.792 41.219", "Si -3.841 2.225 41.137", "Si -0.002 2.225 41.137", "Er -11.431 0.068 43.207", "Er -3.962 0.067 43.208", "Er -1.922 3.206 43.213", "Er -5.690 3.367 39.197", "Er -9.701 3.367 39.197", "Er -7.694 6.600 39.158", "Si -3.556 4.614 41.215", "Si -0.286 4.614 41.214", "Si -7.696 4.136 41.214", "Si -9.626 5.559 41.114", "Si -5.766 5.559 41.114", "Er -5.659 3.403 43.204", "Er -9.735 3.403 43.204", "Er -7.697 6.539 43.204", "Si -9.354 1.270 45.234", "Si -6.041 1.270 45.234", "Si -1.923 0.809 45.242", "Si -3.850 2.222 45.222", "Si 0.004 2.222 45.223", "Er -11.438 0.062 47.249", "Er -3.959 0.062 47.249", "Er -1.924 3.210 47.246", "Si -9.346 1.274 49.282", "Si -6.054 1.274 49.281", "Si -1.925 0.787 49.284", "Si -3.852 2.218 49.297", "Si 0.001 2.218 49.297", "Er -11.448 0.056 51.309", "Er -3.954 0.056 51.309", "Er -1.926 3.212 51.309", "Si -9.344 1.270 53.332", "Si -6.057 1.270 53.332", "Si -1.926 0.783 53.332", "Si -3.851 2.219 53.332", "Si -0.001 2.219 53.332", "Si -3.577 4.603 45.237", "Si -0.269 4.603 45.237", "Si -7.698 4.145 45.240", "Si -9.625 5.557 45.219", "Si -5.771 5.557 45.219", "Er -5.665 3.396 47.249", "Er -9.733 3.396 47.249", "Er -7.699 6.544 47.244", "Si -3.572 4.607 49.281", "Si -0.279 4.607 49.280", "Si -7.700 4.118 49.283", "Si -9.625 5.552 49.296", "Si -5.774 5.552 49.296", "Er -5.673 3.390 51.309", "Er -9.728 3.390 51.309", "Er -7.701 6.546 51.309", "Si -3.570 4.604 53.332", "Si -0.283 4.604 53.332", "Si -7.701 4.117 53.332", "Si -9.626 5.553 53.332", "Si -5.776 5.553 53.332"]}, "notes_on_the_results": {"warnings": ["In r²SCAN a site about halfway to the interior of Si differs from the like site there by −0.17 eV, so that reference depends on its depth or its neighbours.", "1 of the relaxed structures had rearranged the cell in a way that also lowers the clean one, and was set aside. So the clean structure isn't the lowest of its composition."]}, "run_times": ["r²SCAN relaxation in our DFT code, 32 runs (190 to 191 atoms): 176 to 388 s each on 16 vCPUs (AMD EPYC).", "search of the dopant's sites with the learned potential PET-MAD (190 atoms): 476 s on 16 vCPUs (Intel Xeon).", "r²SCAN single point in our DFT code, 21 runs (2 to 190 atoms): 3 to 868 s each on 16 vCPUs (AMD EPYC).", "HSE06 single point in our DFT code, 6 runs (190 atoms): 1,301 to 2,774 s each on 60 vCPUs (Intel Xeon).", "r²SCAN relaxation in our DFT code, 4 runs (380 atoms): 320 to 385 s each on 32 vCPUs (AMD EPYC).", "r²SCAN single point in our DFT code, 4 runs (380 atoms): 301 to 527 s each on 32 vCPUs (AMD EPYC).", "r²SCAN band edges of a bulk crystal in our DFT code, 2 runs (2 atoms): 5 s each on 16 vCPUs (AMD EPYC).", "HSE06 band edges of a bulk crystal in our DFT code (2 atoms): 7 s on 16 vCPUs (AMD EPYC)."]}